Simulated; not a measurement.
{"formula": "Ti2PdCu3", "space_group": "C2/c", "property": "plasma frequency and Fermi velocity", "method": {"name": "r²SCAN", "program": "The DFT code and BoltzTraP2 26.3.1", "known_error": "In our tests on 28 metals, its plasma frequencies missed the measured ones by 13% in the median and were mostly too high, most of all in the magnets Fe and FeSn, at 1.7 and 2.6 times the measured."}, "notes": ["BoltzTraP2 interpolated the bands from 14340 irreducible k-points. The sums over the Fermi surface are at 300 K, without spin–orbit coupling. The plasma frequency is Drude's, unscreened. All electrons are taken to have one mean free path λ, which isn't calculated. Correlations that make electrons heavier are left out.", "These are the figures of the magnetic order that is given, and can change much with that order."], "caution": "The crystal's structure or ground state is in some doubt; see the notes after the results.", "structure": {"cell": {"a": 6.704, "b": 7.403, "c": 6.703, "beta": 100.64}, "sites": [["Ti", "8f", 0.1264, 0.2448, 0.123], ["Pd", "4e", 0, 0.9157, 0.25], ["Cu", "4e", 0, 0.5729, 0.25], ["Cu", "8f", 0.2365, 0.412, 0.5]], "relaxed_in": "r²SCAN", "starting_structure": "a calculated one from the Alexandria database"}, "values": {"plasma_frequency_eV": 3.88, "rms_fermi_velocity_1e5_m_per_s": 3.01, "resistivity_times_mean_free_path_1e-16_ohm_m2": 10.7, "lowest_plasma_frequency_eV": 3.51, "highest_plasma_frequency_eV": 4.17, "resistivity_times_mean_free_path_along_best_axis_1e-16_ohm_m2": 9.45, "resistivity_times_mean_free_path_along_worst_axis_1e-16_ohm_m2": 13.3}, "ground_state": {"method": "r²SCAN", "program": "dft", "energy_above_hull_meV_per_atom": 79, "magnetic_order": "antiferromagnetic"}, "notes_on_the_results": {"notes": ["The plasma frequency is 4.17 eV at 9° from [101], 3.93 along b and 3.51 at 9° from [10−1], with a root mean square of 3.88. On their own k-mesh, these sums have 0.86 states per eV and atom at the Fermi level.", "The resistivity times λ is 9.45 × 10⁻¹⁶ Ω m² at 8° from [101], 10.1 along b and 13.3 at 8° from [10−1], with a harmonic mean of 10.7.", "The remaining notes are on the crystal's structure and ground state.", "DFT often gives a metal weak moments that the real one lacks, so this one's may not be real."]}, "run_times": {"this_property": ["r²SCAN single point with band energies, 61 runs (12 atoms, 600 k-points, spin-polarised): from 57 s (bands at 391 k-points) to 3.9 min (bands at 390 k-points) on 16 vCPUs, summing to 2.0 h.", "BoltzTraP2, band interpolation and Boltzmann transport, 3 runs (12 atoms): from 5 s (14 bands, 246 irreducible k-points) to 15 s (16 bands, 1,766 irreducible k-points) on 4 vCPUs (Intel Xeon), summing to 26 s.", "BoltzTraP2, band interpolation and Boltzmann transport, 2 runs (12 atoms, 16 bands): 66 s (5,072 irreducible k-points) and 11 min (14,340 irreducible k-points) on 32 vCPUs.", "Together these used 39 vCPU-hours."]}}